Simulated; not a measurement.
{"formula": "Hf4RhAu", "space_group": "P4/mmm", "property": "Bader charges", "method": {"name": "r²SCAN, with Bader's analysis of the density", "program": "our DFT code", "known_error": "In our tests on over 100 crystals, our DFT code's and VASP's mean charges of an element differed by 0.01 e in the median, and by about 0.3 e at most, in perchlorates, where our DFT code's match a calculation with all the electrons."}, "notes": ["Sites are numbered by element in the order of the structure's list, and are given only where an element's atoms differ by 0.05 e or more.", "A Bader charge is not an oxidation state: in a salt it's usually smaller, and in an alloy it also counts how the atoms share the space.", "Our own script averages the atoms' charges, and gives any maximum of the density on a bond between two like atoms of a non-metal or metalloid to those atoms.", "Electrons between the atoms, as in an electride, count as an atom's unless the density has a maximum there.", "The values leave out spin–orbit coupling."], "values": {"mean_charges_e": {"Hf": 0.79, "Rh": -1.68, "Au": -1.47}, "charges_of_unlike_sites_e": {"Hf1": 0.54, "Hf2": 1.04}, "mean_basin_volumes_Å3": {"Hf": 17.5, "Rh": 22.2, "Au": 24.6}}, "structure": {"cell": {"a": 3.236, "c": 11.162}, "sites": [["Hf", "2g", 0, 0, 0.3309], ["Hf", "2h", 0.5, 0.5, 0.1482], ["Rh", "1a", 0, 0, 0], ["Au", "1d", 0.5, 0.5, 0.5]], "relaxed_in": "r²SCAN", "starting_structure": "a calculated one from the Alexandria database"}, "ground_state": {"method": "r²SCAN", "program": "our DFT code", "energy_above_hull_meV_per_atom": 0, "magnetic_order": "none"}, "run_times": {"this_property": ["Our DFT code, r²SCAN single point with Bader charges (6 atoms, 726 k-points): 30 s on 4 vCPUs (AMD EPYC)."]}}